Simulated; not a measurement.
{"formula": "Ba3Bi2O6", "space_group": "I4/mmm", "property": "surface energy and band edges", "of": {"face": "(1 0 2)", "termination": "BiO2, with Ba at 0.73 Å beneath it as cut"}, "method": {"name": "r²SCAN on a slab", "program": "dft"}, "notes": ["The cut isn't flat, but goes round some atoms.", "The cut breaks 19.6 Ba–O (2.91 to 3.25 Å) and 3.9 Bi–O (2.28 Å) bonds per nm², for the two new faces together.", "The slab is bare and stoichiometric. A learned potential (PET-OMat) chose its cut and starting positions, from which r²SCAN relaxed it, with its middle held.", "The values leave out spin–orbit coupling."], "caution": "Some of these results are doubtful; see the notes after them.", "values": {"surface_energy_J_per_m2": null, "ionisation_energy_eV": null, "electron_affinity_eV": null}, "structure": {"cell": {"a": 4.569, "c": 20.377}, "sites": [["Ba", "2a", 0, 0, 0], ["Ba", "4e", 0, 0, 0.1808], ["Bi", "4e", 0, 0, 0.4067], ["O", "4e", 0, 0, 0.3041], ["O", "8g", 0, 0.5, 0.0927]], "relaxed_in": "r²SCAN", "starting_structure": "a calculated one, made by putting other elements into a structure from the Materials Project or the Crystallography Open Database and relaxing it with the learned potential PET-OMat", "slab": {"atoms": 88, "thickness_A": 16.7, "surface_cell": {"a": 4.57, "b": 22.33, "gamma": 90.0}}}, "ground_state": {"method": "r²SCAN", "program": "dft", "energy_above_hull_meV_per_atom": 42, "magnetic_order": "none"}, "notes_on_the_results": {"notes": ["More than 3.5 Å below the face, neighbouring atoms move 0.6 Å against each other as the slab relaxes, so it may no longer be a piece of this crystal. So its figures are unreliable, and none is given as a value.", "The remaining notes are on the crystal's structure and ground state.", "The crystal lies 42 meV per atom above another structure of this formula, one built by analogy with a form of Ba₃Sb₂O₆, in space group P-1.", "At its size, the gap in r²SCAN is typically 20 to 40% too narrow, by our tests, and can be under half the real one."], "on_the_method": {"known_error": "None applies, since it gives no value."}}, "run_times": {"this_property": ["The learned potential PET-OMat, first guess at the structure, which DFT may not use (11 atoms): 14 s on 4 vCPUs (AMD EPYC).", "The learned potential PET-OMat, screening and relaxations of candidate slabs, 5 runs (at most 128 atoms): from 1.7 min (1 face) to 7.7 min (13 faces) on 16 vCPUs, summing to 17 min.", "r²SCAN relaxation in a fixed cell (55 atoms, 10 k-points, cell with vacuum, 5 steps): 2.5 min on 4 vCPUs (Intel Xeon Platinum 8259CL).", "r²SCAN relaxation in a fixed cell, 4 runs (cell with vacuum): from 24 s (55 atoms, 5 k-points, 7 steps) to 1.8 min (88 atoms, 5 k-points, 10 steps) on 16 vCPUs, summing to 4.2 min.", "r²SCAN single point, 5 runs: from 33 s (11 atoms, 189 k-points) to 1.9 min (55 atoms, 14 k-points, cell with vacuum) on 4 vCPUs (Intel Xeon), summing to 4.9 min.", "r²SCAN single point, 8 runs: from 15 s (33 atoms, 21 k-points, cell with vacuum) to 6.1 min (66 atoms, 54 k-points, cell with vacuum) on 16 vCPUs, summing to 14 min.", "r²SCAN single point with band energies, 2 runs (88 atoms, 14 k-points, bands at 13 k-points, cell with vacuum): 3.0 to 4.7 min each on 16 vCPUs (Intel Xeon).", "r²SCAN single point with band energies, 2 runs (11 atoms, bands at 1 k-point): 7 s (72 k-points) and 7 s (147 k-points) on 4 vCPUs (Intel Xeon).", "HSE06 single point with band energies (11 atoms, 72 k-points, bands at 2 k-points): 23 s on 16 vCPUs (AMD EPYC).", "HSE06 single point (55 atoms, 4 k-points, cell with vacuum): 1.7 min on 16 vCPUs (Intel Xeon).", "Together these used 12 vCPU-hours.", "These runs were for 4 cuts of its faces together."]}}